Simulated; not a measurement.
{"material": "amorphous SiO₂/largely crystalline HfO₂ with an oxide layer of Ba", "family": "dipole layers between amorphous silica and largely crystalline hafnia", "design": {"dopant": "Ba", "codopant": null, "share": 50}, "added_cations_1e14_per_cm2": {"Ba": 7.26}, "method": "Learned potentials made this structure. NEP89 quenched the two films, and PET-MAD relaxed them, and then, with every mass set to 25 u, melted the middle of the stack at 5000 K, held it at 3200 K for 4.5 ps, cooled it to 1400 K in 9 ps and then to 100 K, and relaxed it. r²SCAN at 500 eV (PAW, Γ point, dipole correction) then relaxed it for up to 12 steps, towards 0.12 eV/Å. Atoms tagged 0 stayed where the potentials put them, and those tagged 2 moved as one body. The undoped stacks' and crystalline oxides' values were calculated beforehand in the DFT code, with the same PAW files. A threshold shift is the vacuum step of a blank, which is the same stack with a layer of HfO₂, less this stack's.", "check_against_measurements": "This method missed its check: for six elements, differences between mean shifts were 0.32 V off, where 0.25 was allowed and predicting no change gives 0.44. That supports a large change's direction, and not its size. The other quantities are unchecked. No measured shift was compared for Ba.", "limits": "There is no silicon channel, gate metal or fixed charge, and the layer was put at the interface by hand. The potentials have no explicit long-range electrostatics. PET-MAD's energies favour large dipoles more than r²SCAN's do, so it probably exaggerates differences between layers. The slab's free faces can set its gap. The melt's height is fixed by an assumed volume for each oxide, which the added thickness mostly repeats.", "note": "This is one small glass. Its step scatters from glass to glass by 0.6 to 1.2 V, depending on the layer, so only the mean of many is a prediction. A state's shares are as the DFT code divides it among the atoms, and another division would give other shares.", "zero_of_the_shifts": "The blank only adds HfO₂ to HfO₂, which should shift nothing, yet its vacuum step lies 0.26 ± 0.05 V from that of the stack with no layer, for an unknown cause. So the zero of these shifts is unsure by about that much, and those from the blank were mostly more negative than the measured ones.", "threshold_shift_of_all_cells_V": {"mean": -1.329, "standard_error": 0.079, "cells": 126, "mean_from_the_stack_with_no_layer": -1.066}, "r2SCAN": {"vacuum_step_hafnia_less_silica_eV": 0.959, "slab_gap_eV": 2.794, "highest_filled_state_shares": {"Si": 0.0, "O": 0.92, "Hf": 0.03, "Ba": 0.05}, "lowest_empty_state_shares": {"Si": 0.29, "O": 0.68, "Hf": 0.0, "Ba": 0.03}, "threshold_shift_V": -2.981, "largest_force_left_eV_per_angstrom": 0.079, "dopants": {"Ba": {"effective_coordination_number": 4.56, "oxygen_bond_angstrom": 2.62, "share_of_its_oxygens_on_Si": 0.42, "share_of_its_oxygens_on_Hf": 0.62}}, "Si_O_Si_bridges": 44, "oxygens_on_one_Si": 8, "O_O_bonds": 0}, "structure_from_the_learned_potentials": {"cell_angstrom": [10.5, 10.5, 30.0], "elements": "Si O Si O Si O Si Si O O O Si O Si O O O Si O O O O Si O Si O O O O Si O O O O O O Si Si Si Si Si O O O O O Si O O O O O O O O O Si O O O Si Si O O O Si O Si O O Si Si O O Hf Hf O O Hf O Hf O O O O Hf Hf O Hf O Hf O O Hf O O O O O Hf O Hf O O O O Hf O O O O Hf O O Hf O O Hf Hf O O Hf O Hf Hf O Hf O O O Hf O O O Hf O O O O O O Hf Hf O O Ba O Ba Ba Ba O O O Ba O Ba Ba Ba O O", "tags": "0101000011111101111111011001100100101110100001111000001000010100110100101212211221211221122211122111212111112212111122111222121212212212221212221111111111111111", "positions_angstrom": [[3.743, 9.258, 7.532], [5.112, 3.144, 11.563], [0.996, 9.025, 6.69], [5.264, 2.791, 14.369], [5.669, 6.847, 7.698], [3.729, 0.395, 7.745], [1.188, 6.043, 6.371], [9.689, 3.949, 6.14], [7.734, 9.344, 12.938], [1.659, 7.934, 13.12], [9.452, 1.774, 13.197], [8.704, 1.344, 9.629], [1.477, 7.655, 10.553], [1.56, 4.078, 11.021], [6.398, 7.084, 9.123], [8.285, 5.999, 14.11], [4.823, 8.469, 12.546], [8.743, 9.41, 11.715], [0.351, 4.486, 10.068], [5.237, 4.334, 16.717], [5.31, 5.204, 13.187], [2.087, 0.181, 12.72], [3.985, 4.706, 6.492], [9.509, 4.3, 12.451], [1.024, 9.496, 13.273], [5.349, 4.508, 5.566], [6.988, 3.467, 7.4], [8.768, 2.651, 10.597], [1.36, 2.515, 11.555], [10.188, 5.199, 8.805], [9.614, 4.097, 7.767], [10.3, 9.412, 12.208], [8.946, 6.193, 9.09], [3.477, 3.138, 6.731], [3.002, 3.965, 10.251], [4.702, 2.614, 8.812], [5.723, 3.683, 13.061], [8.77, 5.743, 12.626], [4.15, 2.796, 10.329], [4.295, 1.884, 7.428], [8.766, 2.836, 12.268], [2.595, 9.152, 6.383], [4.532, 5.652, 7.743], [8.241, 4.316, 5.434], [0.747, 9.041, 8.301], [3.544, 1.35, 10.809], [1.044, 6.945, 11.982], [8.384, 8.309, 10.522], [9.976, 6.75, 12.147], [8.18, 1.117, 6.396], [0.695, 7.567, 6.024], [9.844, 1.242, 8.405], [0.072, 10.287, 6.202], [0.232, 5.026, 5.553], [1.536, 10.41, 10.244], [2.716, 5.594, 5.967], [6.854, 4.629, 6.249], [5.634, 1.477, 6.616], [7.288, 1.22, 8.807], [7.244, 3.183, 12.792], [9.772, 1.103, 6.754], [4.649, 2.96, 15.993], [5.046, 8.304, 7.195], [3.22, 8.6, 8.925], [7.605, 6.006, 11.399], [7.84, 6.898, 10.035], [6.85, 6.189, 6.759], [1.719, 8.94, 9.571], [0.929, 5.877, 7.982], [10.278, 2.436, 5.956], [2.039, 1.003, 11.333], [7.044, 1.832, 7.311], [9.421, 9.864, 18.918], [3.01, 2.974, 22.553], [5.516, 1.256, 18.839], [1.761, 6.466, 24.139], [5.865, 4.721, 24.563], [0.322, 4.566, 17.141], [3.035, 9.838, 20.458], [0.615, 4.717, 24.566], [1.762, 2.969, 24.139], [1.566, 0.066, 19.325], [8.26, 2.968, 22.554], [6.908, 8.196, 20.317], [8.635, 0.196, 10.734], [9.673, 8.217, 23.035], [7.012, 2.969, 24.14], [6.829, 1.21, 20.515], [2.931, 3.097, 20.47], [0.617, 8.217, 24.56], [4.424, 8.221, 23.035], [5.539, 9.97, 22.75], [6.741, 10.073, 18.568], [5.466, 4.688, 19.042], [3.961, 1.216, 20.84], [0.617, 1.219, 24.562], [8.259, 6.472, 22.553], [9.404, 1.233, 20.847], [4.249, 4.749, 20.848], [5.547, 8.192, 18.619], [3.058, 4.722, 24.512], [8.022, 6.471, 20.38], [0.287, 6.465, 22.75], [4.152, 3.024, 18.923], [4.221, 8.169, 20.887], [1.712, 8.23, 20.532], [7.982, 9.941, 20.342], [9.386, 8.183, 20.908], [0.29, 2.969, 22.749], [3.008, 9.968, 22.552], [1.479, 6.354, 18.886], [9.674, 4.717, 23.036], [1.736, 4.765, 20.725], [9.42, 6.431, 18.896], [10.476, 1.267, 18.982], [4.21, 9.896, 18.804], [8.309, 1.222, 24.511], [1.76, 9.967, 24.137], [0.224, 8.08, 19.145], [1.325, 2.764, 19.326], [5.412, 8.165, 16.709], [9.674, 1.22, 23.036], [5.866, 1.219, 24.565], [7.01, 6.47, 24.138], [7.983, 2.972, 20.409], [3.059, 8.219, 24.51], [2.868, 6.491, 20.415], [3.058, 1.221, 24.505], [6.873, 4.728, 20.586], [8.306, 4.72, 24.508], [4.424, 4.72, 23.036], [9.421, 4.711, 20.892], [8.309, 8.22, 24.512], [8.258, 9.971, 22.554], [0.262, 4.635, 19.209], [5.538, 2.97, 22.751], [3.009, 6.47, 22.553], [5.867, 8.222, 24.562], [6.761, 6.293, 18.574], [0.285, 9.968, 22.75], [0.039, 1.135, 17.014], [4.426, 1.219, 23.034], [7.012, 9.969, 24.141], [5.538, 6.471, 22.748], [0.688, 8.488, 17.296], [8.256, 4.969, 16.803], [9.293, 3.068, 18.878], [6.118, 7.39, 14.395], [5.573, 0.19, 12.632], [4.412, 6.627, 11.186], [0.756, 9.91, 14.758], [3.042, 3.042, 15.788], [5.104, 1.582, 16.796], [2.506, 10.308, 16.786], [1.765, 5.425, 11.994], [0.61, 2.6, 15.062], [2.6, 5.736, 16.689], [9.163, 9.67, 16.282], [6.689, 3.006, 18.721], [4.17, 6.432, 18.806]]}, "structure_after_r2SCAN": {"cell_angstrom": [10.5, 10.5, 30.0], "elements": "Si O Si O Si O Si Si O O O Si O Si O O O Si O O O O Si O Si O O O O Si O O O O O O Si Si Si Si Si O O O O O Si O O O O O O O O O Si O O O Si Si O O O Si O Si O O Si Si O O Hf Hf O O Hf O Hf O O O O Hf Hf O Hf O Hf O O Hf O O O O O Hf O Hf O O O O Hf O O O O Hf O O Hf O O Hf Hf O O Hf O Hf Hf O Hf O O O Hf O O O Hf O O O O O O Hf Hf O O Ba O Ba Ba Ba O O O Ba O Ba Ba Ba O O", "tags": "0101000011111101111111011001100100101110100001111000001000010100110100101212211221211221122211122111212111112212111122111222121212212212221212221111111111111111", "positions_angstrom": [[3.743, 9.258, 7.532], [5.257, 3.406, 11.299], [0.996, 9.025, 6.69], [5.096, 2.598, 13.907], [5.669, 6.847, 7.698], [3.729, 0.395, 7.745], [1.188, 6.043, 6.371], [9.689, 3.949, 6.14], [7.953, 9.27, 12.92], [1.724, 7.878, 12.975], [9.1, 1.705, 13.055], [8.694, 1.376, 9.62], [1.481, 7.592, 10.455], [1.539, 4.032, 11.002], [6.398, 7.084, 9.123], [8.255, 6.05, 14.055], [4.91, 8.508, 12.606], [8.819, 9.393, 11.608], [0.334, 4.451, 10.047], [5.151, 3.894, 16.26], [5.097, 5.223, 13.174], [2.147, 0.108, 12.636], [3.985, 4.706, 6.492], [9.521, 4.302, 12.423], [1.047, 9.418, 13.038], [5.349, 4.508, 5.566], [6.988, 3.467, 7.4], [8.661, 2.721, 10.532], [1.348, 2.46, 11.509], [10.188, 5.199, 8.805], [9.614, 4.097, 7.767], [10.439, 9.352, 11.852], [8.946, 6.193, 9.09], [3.477, 3.138, 6.731], [2.946, 3.94, 10.184], [4.702, 2.614, 8.812], [5.622, 3.759, 12.892], [8.756, 5.75, 12.595], [4.166, 2.863, 10.3], [4.295, 1.884, 7.428], [8.64, 2.923, 12.2], [2.595, 9.152, 6.383], [4.532, 5.652, 7.743], [8.241, 4.316, 5.434], [0.747, 9.041, 8.301], [3.66, 1.442, 10.926], [1.042, 6.882, 11.885], [8.357, 8.337, 10.425], [9.975, 6.74, 12.08], [8.18, 1.117, 6.396], [0.695, 7.567, 6.024], [9.844, 1.242, 8.405], [0.072, 10.287, 6.202], [0.232, 5.026, 5.553], [1.702, 10.453, 10.146], [2.716, 5.594, 5.967], [6.854, 4.629, 6.249], [5.634, 1.477, 6.616], [7.288, 1.22, 8.807], [7.215, 3.501, 12.78], [9.772, 1.103, 6.754], [4.454, 2.598, 15.535], [5.046, 8.304, 7.195], [3.22, 8.6, 8.925], [7.6, 6.013, 11.369], [7.833, 6.9, 10.02], [6.85, 6.189, 6.759], [1.728, 8.937, 9.562], [0.929, 5.877, 7.982], [10.278, 2.436, 5.956], [2.142, 1.004, 11.305], [7.044, 1.832, 7.311], [9.185, 9.275, 18.313], [2.74, 2.42, 21.928], [5.296, 0.715, 18.264], [1.491, 5.912, 23.514], [5.594, 4.166, 23.938], [0.078, 4.061, 16.559], [2.724, 9.326, 19.869], [0.344, 4.163, 23.941], [1.492, 2.414, 23.514], [1.306, -0.493, 18.687], [7.989, 2.413, 21.928], [6.618, 7.666, 19.818], [8.649, 0.22, 10.697], [9.403, 7.662, 22.41], [6.741, 2.414, 23.515], [6.562, 0.631, 19.885], [2.692, 2.53, 19.844], [0.347, 7.663, 23.934], [4.154, 7.666, 22.41], [5.268, 9.416, 22.125], [6.471, 9.439, 17.921], [5.206, 4.162, 18.434], [3.681, 0.691, 20.262], [0.346, 0.664, 23.937], [7.988, 5.917, 21.928], [9.118, 0.678, 20.221], [3.984, 4.166, 20.242], [5.131, 7.638, 18.254], [2.787, 4.168, 23.886], [7.766, 5.953, 19.76], [0.017, 5.911, 22.125], [3.933, 2.448, 18.295], [3.969, 7.628, 20.163], [1.451, 7.679, 19.932], [7.726, 9.37, 19.721], [9.127, 7.621, 20.278], [0.019, 2.414, 22.124], [2.738, 9.414, 21.926], [1.186, 5.799, 18.323], [9.404, 4.162, 22.411], [1.467, 4.178, 20.126], [9.138, 5.895, 18.256], [10.205, 0.712, 18.4], [3.989, 9.494, 18.32], [8.038, 0.668, 23.886], [1.49, 9.413, 23.511], [-0.025, 7.522, 18.539], [1.084, 2.197, 18.689], [4.397, 7.688, 16.374], [9.404, 0.665, 22.41], [5.596, 0.664, 23.94], [6.74, 5.915, 23.513], [7.732, 2.438, 19.801], [2.788, 7.664, 23.885], [2.564, 5.898, 19.828], [2.788, 0.666, 23.879], [6.63, 4.217, 19.929], [8.035, 4.166, 23.883], [4.154, 4.166, 22.411], [9.157, 4.178, 20.273], [8.039, 7.665, 23.886], [7.988, 9.416, 21.929], [0.017, 4.066, 18.618], [5.268, 2.415, 22.126], [2.739, 5.915, 21.928], [5.597, 7.667, 23.937], [6.435, 5.888, 17.956], [0.015, 9.413, 22.124], [-0.438, 0.655, 16.485], [4.156, 0.664, 22.409], [6.742, 9.415, 23.515], [5.267, 5.916, 22.123], [0.566, 7.876, 16.689], [8.024, 4.282, 16.269], [9.043, 2.546, 18.287], [5.944, 7.251, 14.519], [5.825, 0.213, 12.753], [4.398, 6.744, 11.202], [0.582, 9.798, 14.456], [2.89, 2.825, 15.305], [4.891, 1.115, 16.122], [2.484, 9.626, 16.262], [1.753, 5.376, 11.959], [0.502, 2.188, 14.828], [2.315, 5.535, 16.094], [9.002, 9.084, 15.7], [6.466, 2.452, 18.13], [3.862, 5.803, 18.258]]}, "run_times": ["melt and quench of 2 cells with the learned potential PET-MAD, 64 runs (160 atoms): 2,282 to 7,462 s each on 4 vCPUs (AMD EPYC, Intel Xeon).", "r²SCAN relaxation, 126 runs (160 atoms): 100 to 864 s each on 16 vCPUs (AMD EPYC, Intel Xeon).", "HSE06 single point, 4 runs (160 atoms): 441 to 710 s each on 16 vCPUs (AMD EPYC, Intel Xeon)."]}